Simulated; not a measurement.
{"formula": "Ti5GaSb2", "space_group": "I4/mcm", "property": "surface energy and work function", "of": {"face": "(1 0 1)", "termination": "Ti, with Sb at 0.41 Å beneath it as cut"}, "method": {"name": "r²SCAN on a slab", "program": "dft", "known_error": "In our r²SCAN tests, work functions were 0.2 eV too low on average and up to 0.7 (37 faces of 16 crystals), and five elements' mean surface energies within 21% of measurement; compounds' are untested."}, "notes": ["The surface stress is rough: in our test on one face of a metal, it went from 0.8 to 1.9 N/m with the mesh and the thickness.", "The cut breaks 24.7 Ti–Ti (2.59 to 3.38 Å), 19.8 Ti–Sb (2.74 to 3.02 Å), 6.6 Ti–Ga (2.72 Å) and 1.6 Ga–Ga (2.59 Å) bonds per nm², for the two new faces together.", "The slab is bare and stoichiometric. A learned potential (PET-OMat) chose its cut and starting positions, from which r²SCAN relaxed it. A reconstruction may have been missed, and no other thickness was tried.", "The values leave out spin–orbit coupling."], "structure": {"cell": {"a": 10.426, "c": 5.185}, "sites": [["Ti", "4b", 0, 0.5, 0.25], ["Ti", "16k", 0.0746, 0.2165, 0], ["Ga", "4a", 0, 0, 0.25], ["Sb", "8h", 0.1638, 0.6638, 0]], "relaxed_in": "r²SCAN", "starting_structure": "a calculated one from the Materials Cloud three-dimensional crystals database, as copied in the data set Massive Atomic Diversity", "slab": {"atoms": 48, "thickness_A": 13.9, "surface_cell": {"a": 7.82, "b": 7.82, "gamma": 83.7}}}, "values": {"surface_energy_J_per_m2": 1.65, "work_function_eV": 3.82, "tensile_surface_stress_averaged_over_directions_N_per_m": 1.6, "outer_atoms_move_out_from_slab_middle_A": {"Ti": -0.3}}, "ground_state": {"method": "r²SCAN", "program": "dft", "energy_above_hull_meV_per_atom": 0, "magnetic_order": "none"}, "run_times": {"this_property": ["The learned potential PET-OMat, first guess at the structure, which DFT may not use (16 atoms): 9 s on 4 vCPUs (AMD EPYC).", "The learned potential PET-OMat, screening and relaxations of candidate slabs, 3 runs (at most 112 atoms): from 75 s (1 face) to 3.5 min (12 faces) on 16 vCPUs (AMD EPYC), summing to 6.0 min.", "r²SCAN relaxation in a fixed cell, 2 runs (32 atoms, cell with vacuum): 89 s (28 k-points, 4 steps) and 2.4 min (49 k-points, 5 steps) on 4 vCPUs.", "r²SCAN relaxation in a fixed cell (48 atoms, 25 k-points, cell with vacuum, 6 steps): 41 s on 16 vCPUs (AMD EPYC 9R45).", "r²SCAN single point, 5 runs: from 1.8 min (32 atoms, 121 k-points, cell with vacuum) to 13 min (16 atoms, 1,089 k-points) on 4 vCPUs, summing to 29 min.", "r²SCAN single point (48 atoms, 49 k-points, cell with vacuum): 5 s on one H100 GPU.", "Together these used 4.0 vCPU-hours and 5 s of an H100.", "These runs were for 3 cuts of its faces together."]}}